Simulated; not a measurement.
{"formula": "BaReF8", "space_group": "P4/nmm", "property": "band gap", "method": {"name": "HSE06, without phonons or spin–orbit coupling", "program": "dft", "known_error": "In our one test on a magnet of a 4d or 5d metal HSE06's gap was about 2 eV wider than the measured one, and in 44 magnetic insulators of 3d metals it missed by 0.7 eV on average."}, "notes": ["Whether the gap is direct is judged in the zone of the magnetic cell, which is twice as large as the crystal's primitive cell and folds its bands.", "Excitations within a partly filled d shell can absorb light far below this gap.", "Spin–orbit coupling, which is left out, may change this gap.", "An atomic sphere holds only a third to three quarters of a 4d or 5d ion's spin.", "The remaining notes are on the crystal's structure and ground state.", "The magnetic orders were compared without spin–orbit coupling, which is strong on Re, and can change which is lowest.", "r²SCAN can choose the wrong magnetic order, or give one to a crystal that really has none."], "structure": {"origin_choice": 2, "cell": {"a": 7.249, "c": 4.915}, "sites": [["Ba", "2a", 0.75, 0.25, 0], ["Re", "2c", 0.25, 0.25, 0.397], ["F", "8i", 0.25, 0.0219, 0.5968], ["F", "8j", 0.0911, 0.0911, 0.1796]], "relaxed_in": "r²SCAN", "starting_structure": "a guess, made by putting other elements into another crystal's structure, and relaxing or resizing it with learned potentials"}, "values": {"band_gap_eV": 3.31, "gap_type": "indirect, but nearly direct", "least_direct_gap_eV": 3.32, "band_gap_with_spin_orbit_eV": null, "sizes_of_the_largest_moments_within_atomic_spheres_μB": {"Re": 0.51}}, "ground_state": {"method": "r²SCAN", "program": "dft", "energy_above_hull_meV_per_atom": 0, "band_gap_eV": 1.85, "band_gap_with_spin_orbit_eV": 1.79, "magnetic_order": "antiferromagnetic"}, "notes_on_the_results": {"notes": ["HSE06 with spin–orbit coupling isn't set up here for magnets. The change that the coupling makes in r²SCAN would leave a gap of 3.25 eV, but what it does to this partly filled shell there needn't hold in HSE06."]}, "run_times": {"this_property": ["HSE06 single point with band energies (40 atoms, 3×3×3 k-mesh, bands at 5 k-points, spin-polarised): 1.8 min on 32 vCPUs (Intel Xeon)."]}}